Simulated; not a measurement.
{"fragment": "BH2", "formula": "BH2", "covered_by": "Cl*, 10 in the cell, or 8.9 a nm²", "face": "Mo(110)", "about": "Part of a network of reactions for the thermal atomic layer deposition of Mo on itself. The slab was cut from the crystal at rev-vdW-DF2's lattice (a = 3.149 Å), and is 6.7 Å thick, with its lowest 50% of atoms held. In rev-vdW-DF2's tests of this slab with Cl, CO and an adatom, a finer k-mesh than the energies' moved an energy of adsorption by up to 0.03 eV (1.5%), a wider cell (where the site was the same) by 0.02 eV (0.8%), and more held layers by 0.02 eV (0.9%), where the percentages are of those energies' mean size. ", "method": "Plane-wave PAW DFT in our DFT code. rev-vdW-DF2 made the structures and vibrations, from starts that learned potentials proposed, and r²SCAN+rVV10, optB88-vdW and RPBE are single points on those structures. optB88-vdW is close kin to rev-vdW-DF2, so their agreement shows little. RPBE has no dispersion, so it binds large fragments too weakly, to the slab and to each other. A star marks what is adsorbed. Energies are electronic, with no zero-point energy unless they say so. PET-MAD ran with D3 dispersion. The slab is Mo64, with its lowest 32 atoms held, in a cell of 1.12 nm² by 22.5 Å, with a dipole correction. Its k-mesh is 2×2 shifted for structures and 3×3 for energies, which are extrapolated from a Gaussian smearing of 0.2 eV. Each energy had a search for lower electronic states. rev-vdW-DF2's also tested for a magnet, and the other methods have spin only where it found one. In a bond or a structure the slab's atoms are marked (s) and the layer's (l), and z is from the slab's highest atom under the layer alone. Atoms count as bonded within 1.22 times the sum of their covalent radii plus 0.1 Å, and hollows of different stacking aren't told apart. Wavenumbers are with the slab held still, so by the reduced mass the stretch of a bond to one of its atoms is too low, by up to about half where that atom is much the lighter. The layer is held still too, so the stretch of a heavy atom's bond to one of its light atoms can be several times too low. The layer's copies are spectators, and whatever the equation names is added to them. Every structure has that same count, which stay whole on the slab but are arranged anew, and its energy is taken against the layer alone, as its own search arranged it, which needn't be the lowest way. What is added can squeeze the spectators into the rest of a small cell, which can cost more than on a wide face at this coverage. Only a metal atom that is added, bare or in a complex, may bond to spectators, and not if one of its ligands is their like. Any other bond to one counts as another species, and so as another step. Whether such a layer would form, or last at a process's temperature, isn't tested here.", "the_layer_alone_in_rev-vdW-DF2": {"copies_by_their_bonds": {"Cl to 3 Mo": 10}}, "known_errors": ["Against 9 binding energies of H, O and small molecules on Ru, Rh and Ir, derived from measurements, the mean absolute error was 0.33 eV (29% of the mean size) in rev-vdW-DF2, 0.49 (43%) in r²SCAN+rVV10, 0.33 (29%) in optB88-vdW and 0.29 (25%) in RPBE. In rev-vdW-DF2, all of them were too strong. RPBE's error is mostly that of NH₃ and two alkanes, which it binds too weakly or not at all. In rev-vdW-DF2, 7 differences between them of over 0.2 eV (0.61 on average) were 25% off, and 100% had the right sign. So rev-vdW-DF2 missed our pass mark (0.2 eV and 25%, with differences under 50% off and 85% right in sign). Trends between faces are barely tested. No measured case had a halogen, a precursor or a large ligand, or was on Mo or a compound.", "That check is of clean faces. Among spectators only two values were checked, water's binding among O on Ru and CO's barrier to burning among O on Rh (with 0.44 of a layer, against the measured 0.5), and the mean absolute error was 0.18 eV (20% of the mean size) in rev-vdW-DF2, 0.33 (37%) in r²SCAN+rVV10, 0.18 (21%) in optB88-vdW and 0.27 (30%) in RPBE. These are too few for a pass.", "A lower arrangement may exist. A fragment that is no step's reactant has seldom had such a start.", "Of 161 random states and tops on covered faces, a search twice as long from another seed found one lower by over 0.1 eV for 29 (18%), by 1.12 eV at most, and only a higher one for 25. It found one for 1 of the 2 that had none.", "In 14 random cases with no spin in the narrower cells, VASP's r²SCAN+rVV10 gave the saddles' heights over their two ends within 0.008 eV of this program's on average (1.0% of their mean size), and 0.04 eV at worst."], "search": "The learned potential PET-MAD relaxed 72 starts, and then 32 changes to the lowest. Some were set aside, as a spectator rose out of contact with the slab (11 starts); it bonded to a spectator (11 starts). Another learned potential relaxed the lowest again. DFT relaxed 3 of the proposed structures.", "reaction": "BH3(g) → BH2* + 0.5 H2(g)", "its_energy_eV": {"covered": {"rev-vdW-DF2": -1.25, "r²SCAN+rVV10": -1.44, "optB88-vdW": -1.01, "RPBE": -0.46, "range": "0.98 eV, 94% of their mean size (0.43 eV without RPBE)", "signs": "agree"}, "clean": {"rev-vdW-DF2": -2.46, "r²SCAN+rVV10": -2.66, "optB88-vdW": -2.31, "RPBE": -2.05}}, "rise_from_the_clean_face_eV": {"rev-vdW-DF2": 1.21, "r²SCAN+rVV10": 1.22, "optB88-vdW": 1.3, "RPBE": 1.59, "range": "0.38 eV, 29% of their mean size (0.09 eV without RPBE)", "signs": "agree"}, "in_rev-vdW-DF2": {"bonded": "B to 4 Mo; H to 1 Mo", "bonded_on_the_clean_face": "B to 4 Mo; H to 1 Mo (×2)", "bonds_to_the_slab_Å": {"B1–Mo(s)": [2.19, 2.3, 2.55, 2.55], "H2–Mo(s)": [1.87]}, "own_bonds_Å": {"B1–H2": 1.3, "B1–H3": 1.21}, "bader_charge_e": -0.63, "bader_charges_e": {"B1": 0.4, "H2": -0.48, "H3": -0.54}, "work_function_eV": {"the_layer_alone": 4.63, "with_it": 4.62}, "wavenumbers_cm-1": "267 379 512 555 648 708 1438 1825 2502", "to_the_nearest_spectators_Å": ["B1–Cl(l) 3.24", "B1–Cl(l) 3.24", "B1–Cl(l) 3.26"], "structure_Å": "B1 0.00 0.00 1.25; H2 0.74 1.05 1.48; H3 -0.28 -0.39 2.36; Mo(s) -0.95 -1.35 -0.34; Mo(s) -1.84 1.12 -0.12; Mo(s) 1.67 -1.36 -0.12; Mo(s) 0.85 1.20 -0.38; Cl(l) 3.18 -0.44 1.67; Cl(l) -1.48 2.85 1.67; Cl(l) -1.87 -2.65 1.61"}, "run_times": ["a search for a fragment's layers with the learned potential PET-MAD (80 atoms): 1,005 s on 16 vCPUs (AMD EPYC).", "anneals by molecular dynamics, and relaxations with a learned potential, and not DFT (74 atoms): 76 s on one shared H100.", "relaxations with a learned potential, and not DFT, 2 runs (74 to 77 atoms): 2 s each on one shared H100.", "rev-vdW-DF2 relaxation of a slab in our DFT code, 8 runs (74 to 77 atoms): 46 to 301 s each on 16 vCPUs (AMD EPYC, Intel Xeon).", "rev-vdW-DF2 single point on a slab in our DFT code, with a search for lower electronic states, 3 runs (74 to 77 atoms): 24 to 563 s each on 16 vCPUs (AMD EPYC, Intel Xeon).", "a search for a fragment's poses with the learned potential PET-MAD (67 atoms): 129 s on 16 vCPUs (AMD EPYC).", "a search for a fragment's poses among spectators with the learned potential PET-MAD (77 atoms): 412 s on 16 vCPUs (Intel Xeon).", "r²SCAN+rVV10 single point on a slab in our DFT code, with a search for lower electronic states, 2 runs (74 to 77 atoms): 142 to 179 s each on 16 vCPUs (AMD EPYC).", "optB88-vdW single point on a slab in our DFT code, with a search for lower electronic states, 2 runs (74 to 77 atoms): 40 to 75 s each on 16 vCPUs (AMD EPYC).", "RPBE single point on a slab in our DFT code, with a search for lower electronic states, 2 runs (74 to 77 atoms): 28 to 100 s each on 16 vCPUs (AMD EPYC, Intel Xeon).", "rev-vdW-DF2 force constants of an adsorbate by finite differences in our DFT code (77 atoms): 381 s on 16 vCPUs (Intel Xeon)."]}